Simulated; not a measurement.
{"formula": "MgCuZn", "space_group": "P-4m2", "property": "Bader charges", "method": {"name": "r²SCAN, with Bader's analysis of the density", "program": "our DFT code", "known_error": "In our tests on over 100 crystals, our DFT code's and VASP's mean charges of an element differed by 0.01 e in the median, and by about 0.3 e at most, in perchlorates, where our DFT code's match a calculation with all the electrons."}, "notes": ["A Bader charge is not an oxidation state: in a salt it's usually smaller, and in an alloy it also counts how the atoms share the space.", "Our own script averages the atoms' charges, and gives any maximum of the density on a bond between two like atoms of a non-metal or metalloid to those atoms.", "Electrons between the atoms, as in an electride, count as an atom's unless the density has a maximum there."], "caution": "The crystal's structure or ground state is in some doubt; see the notes after the results.", "structure": {"cell": {"a": 5.029, "c": 7.069}, "sites": [["Mg", "1a", 0, 0, 0], ["Mg", "1c", 0.5, 0.5, 0.5], ["Mg", "2g", 0, 0.5, 0.2675], ["Cu", "4j", 0.247, 0, 0.3764], ["Zn", "4k", 0.2489, 0.5, 0.8689]], "relaxed_in": "r²SCAN", "starting_structure": "a calculated one from the Open Quantum Materials Database"}, "values": {"mean_charges_e": {"Mg": 1.55, "Cu": -0.84, "Zn": -0.71}, "mean_basin_volumes_Å3": {"Mg": 6.4, "Cu": 18.7, "Zn": 19.6}}, "ground_state": {"method": "r²SCAN", "program": "our DFT code", "energy_above_hull_meV_per_atom": 25, "magnetic_order": "none"}, "notes_on_the_results": {"notes": ["The remaining notes are on the crystal's structure and ground state.", "The crystal lies 25 meV per atom above another structure of this formula, one from the Materials Project in space group Imma."]}, "run_times": {"this_property": ["Our DFT code, r²SCAN single point with Bader charges (12 atoms, 490 k-points): 67 s on 4 vCPUs (Intel Xeon)."]}}